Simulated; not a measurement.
{"formula": "RbOs2O6", "space_group": "Fd-3m", "property": "relaxed structure and ground state", "method": {"name": "BLYP", "program": "dft", "in_general": "The crystal is relaxed with density functional theory in a plane-wave PAW code, using BLYP, a GGA functional, with spin. DFT starts from a learned potential's guess (PET-MAD or PET-OMat) where that lies near the starting structure, and from the starting structure too where the guess goes far. A few collinear magnetic orders are tried wherever a moment survives, and the relaxation keeps the starting symmetry unless such an order lowers it. All this is at 0 K, for perfectly ordered crystals, without zero-point energy, spin–orbit coupling, a Hubbard U or long-range dispersion forces."}, "values": {"volume_Å3_per_atom": 15.22, "density_g_per_cm3": 6.81, "formation_energy_eV_per_atom": -1.352, "band_gap_eV": 0.0, "magnetic_order": "none"}, "structure": {"origin_choice": 2, "cell": {"a": 10.309}, "sites": [["Rb", "8a", 0.125, 0.125, 0.125], ["Os", "16d", 0.5, 0.5, 0.5], ["O", "48f", 0.4355, 0.125, 0.125]], "relaxed_in": "BLYP", "starting_structure": "a measured one from the Crystallography Open Database", "before_relaxation": {"space_group": "Fd-3m", "origin_choice": 2, "cell": {"a": 10.114}, "sites": [["Rb", "8a", 0.125, 0.125, 0.125], ["Os", "16d", 0.5, 0.5, 0.5], ["O", "48f", 0.4332, 0.125, 0.125]]}}, "measured": ["Measured at 300 K: a = 10.114 Å (Galati et al., Journal of Materials Chemistry, 2006; COD 7202515). The relaxed volume is 5.9% larger. In the measured cell, the relaxed fractional coordinates put every atom within 0.03 Å of its measured place."], "notes_on_the_results": {"notes": ["Relaxed RbOs₂O₆: space group Fd-3m, 18 atoms in the primitive cell, 15.22 Å³ per atom, 6.81 g/cm³", "Neighbours: Rb has 18 O (6 at 3.20 and 12 at 3.70 Å). Os has 6 O at 1.94 Å [OsO₆ octahedron]. O has 2 Os at 1.94 Å (140° apart) and 3 Rb (1 at 3.20 and 2 at 3.70 Å). The shortest Os–Os distance is 3.64 Å.", "Formation energy: −1.352 eV per atom, from bcc Rb (space group Im-3m), hcp Os (space group P6_3/mmc) and O₂ molecules.", "Magnetism: no moments. No lower state came from starting with parallel or opposed spins.", "Band gap (BLYP): none, so it is a metal. The density of states at the Fermi level, averaged over about 0.1 eV, is 0.32 per eV per atom."]}, "run_times": {"this_calculation": ["BLYP single point, 9 runs: from 11 s (18 atoms, 4×4×4 k-mesh, spin-polarised, light settings) to 1.8 min (36 atoms, 32 k-points, spin-polarised, light settings) on 4 vCPUs (Intel Xeon), summing to 6.9 min.", "BLYP relaxation (18 atoms, 6×6×6 k-mesh, 5 steps): 41 s on 4 vCPUs (Intel Xeon).", "BLYP single point with band energies (18 atoms, 6×6×6 k-mesh, bands at 47 k-points): 32 s on 4 vCPUs (Intel Xeon).", "Together these used 33 vCPU-minutes."]}}